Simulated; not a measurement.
{"formula": "Cu2FeSbO6", "space_group": "P1", "property": "Mössbauer parameters", "of": {"nucleus": "121Sb"}, "method": {"name": "r²SCAN", "program": "dft", "known_error": "In our tests its isomer shifts missed 16 measured ones by 0.5 mm/s on average, and its quadrupole couplings missed 83 measured ones of various elements, three of them Sb's, by 10% in the median."}, "notes": ["The parameters are for atoms at rest. Velocities are for the γ ray of 37.13 keV. They are calculated without the U, on the structure and in the magnetic order that r²SCAN+U gave. The coupling is eQVzz, for the ground level's tabulated quadrupole moment Q of −543 mb (Stone, IAEA, INDC(NDS)-0833, 2021).", "The hyperfine field rests on the calculated magnetic order, leaves out its orbital and dipolar parts, and isn't given as a value. At Sb in Pd₂MnSb it was 15% too large (Phys. Rev. C 13, OSTI 7362589).", "The isomer shift is against InSb, from the density at the nucleus by a straight line that is fitted to the measured shifts of 16 sites. In our tests that line put InSb itself at +0.47 mm/s, and not at zero. How well it ranks similar crystals hasn't been tested.", "Spin–orbit coupling is left out, which can move the gradients at and beside Sb. In our tests it moved some heavy elements' by next to nothing, and Bi's in Bi₂Se₃ by over half.", "The gradients are those of the magnetic state, whose order, uneven filling of the orbitals or slight distortion can give a site a gradient or an asymmetry that the structure's symmetry forbids.", "The remaining notes are on the crystal's structure and ground state.", "In our tests on ten oxides and oxychlorides of divalent Cu, the gap in r²SCAN with a U missed measured ones by 0.4 eV on average, and was from 1.0 too narrow to 0.4 too wide.", "r²SCAN+U can choose the wrong magnetic order, or give one to a crystal that really has none.", "Where Cu is beyond divalent, the gap and the moments can be false: r²SCAN with a U gave both to LaCuO₃, whose films are paramagnetic metals (Wang et al., arXiv:2504.07369, 2025).", "With a U, an order of the d orbitals can distort a crystal far more than it really does."], "caution": "The crystal's structure or ground state is in some doubt; see the notes after the results.", "structure": {"cell": {"a": 5.099, "b": 5.175, "c": 5.405, "alpha": 64.25, "beta": 62.3, "gamma": 60.76}, "sites": [["Cu", "1a", 0, 0, 0], ["Cu", "1a", 0.492, 0.4913, 0.5184], ["Fe", "1a", 0.2102, 0.2057, 0.3814], ["Sb", "1a", 0.6994, 0.6981, 0.9014], ["O", "1a", 0.0824, 0.8079, 0.6915], ["O", "1a", 0.3255, 0.5752, 0.2107], ["O", "1a", 0.4021, 0.0654, 0.7125], ["O", "1a", 0.6008, 0.9377, 0.1664], ["O", "1a", 0.7953, 0.4406, 0.6704], ["O", "1a", 0.9174, 0.3169, 0.1789]], "relaxed_in": "r²SCAN+U (U = 3 eV on Cu and 2.5 eV on Fe)", "starting_structure": "a calculated one from the Alexandria database"}, "values": {"sites": {"Sb": {"isomer_shift_mm_per_s": 7.29, "quadrupole_coupling_mm_per_s": 1.34, "Vzz_1e21_V_per_m2": -3.05, "asymmetry": 0.57, "Vzz_axis": "at 20° to its shortest bond (to O)", "contact_hyperfine_field_T": null}}}, "ground_state": {"method": "r²SCAN+U", "program": "dft", "energy_above_hull_meV_per_atom": 73, "magnetic_order": "antiferromagnetic"}, "notes_on_the_results": {"notes": ["At Sb the calculation gives a contact hyperfine field of size 5.6 T.", "By Löwdin's projections, Sb's valence shell holds 1.02 s and 1.79 p electrons, of which the p orbital along the axis of Vzz holds 0.60 electrons, and the two across it 0.60 each on average. These counts move charge from anions to cations, so they compare only between sites with like neighbours, and to about 0.03 electron. In our tests an imbalance of under 0.2 electron followed the gradient poorly. In a few test crystals an s electron was worth about −19 mm/s of shift, and a p electron +1.", "The remaining notes are on the crystal's structure and ground state.", "The crystal's relaxation began in space group R3 with 10 atoms in the primitive cell, and didn't keep that symmetry.", "The electrons with a U may settle in several states, and this is the lowest that a search found in this cell."]}, "run_times": {"this_property": ["r²SCAN single point, 3 runs (20 atoms, spin-polarised): from 44 s (60 k-points) to 1.8 min (196 k-points) on 16 vCPUs (AMD EPYC), summing to 4.2 min.", "r²SCAN single point with electric field gradients (20 atoms, 196 k-points, spin-polarised): 87 s on 16 vCPUs (AMD EPYC).", "Together these used 91 vCPU-minutes."]}}